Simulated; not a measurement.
{"formula": "MgGa2SiN4", "space_group": "I-42m", "property": "vacancy", "of": {"defect": "Mg vacancy", "charge": 0}, "method": {"name": "r²SCAN supercell, relaxed in a fixed cell", "program": "dft", "known_error": "In 25 pure metals the vacancy's energy was 0.3 eV from the measured one on average and up to 1.1 eV off, and five vacancies other than O's in compounds with a gap were 0.2 to 1.1 eV too low; no alloy or metallic compound was checked, and of magnetic compounds only two oxides, whose O vacancies were 0.3 and 0.9 eV too high."}, "notes": ["It is in a supercell of 96 atoms that repeats every 10.5 Å.", "In the compound the chemical potential of Mg is at most its element's, and wherever it is lower, the vacancy costs less by as much.", "Only the neutral defect was calculated, though in a crystal with a gap a charged one may cost less.", "The remaining notes are on the crystal's structure and ground state.", "The gap in r²SCAN is typically 20 to 30% too narrow, by our tests."], "caution": "Some of these results are doubtful; see the notes after them.", "values": {"formation_energy_with_its_atom_put_in_its_element_eV": 6.57, "the_same_with_no_atom_moved_eV": 7.05, "element_as": "hcp Mg (space group P6_3/mmc)", "change_of_net_moment_muB": 2.0}, "structure": {"cell": {"a": 4.538, "c": 8.505}, "sites": [["Mg", "2a", 0, 0, 0], ["Ga", "4d", 0, 0.5, 0.25], ["Si", "2b", 0, 0, 0.5], ["N", "8i", 0.2211, 0.2211, 0.3793]], "relaxed_in": "r²SCAN", "starting_structure": "a calculated one from the Alexandria database"}, "ground_state": {"method": "r²SCAN", "program": "dft", "energy_above_hull_meV_per_atom": 29, "magnetic_order": "none"}, "notes_on_the_results": {"notes": ["Relaxing moves the nearest atoms: 4 N by 0.04 to 0.18 Å outwards.", "The crystal's gap in r²SCAN is 3.32 eV, and the vacancy leaves 1.0 electrons in it, about 0.5 eV above the valence band, and 2.0 empty states in it, about 1.1 eV above the valence band. Further filled levels lie up to about 0.3 eV above the valence band.", "Many real oxides, nitrides and halides trap a hole on one or two anions beside a cation's vacancy, and a functional without exact exchange tends to spread it. So such a vacancy's empty levels may lie much deeper in the gap, and nothing here shows that it is a shallow acceptor.", "A learned potential (PET-OMat) gave DFT its first guess, and found no other low minimum by pushing the atoms around this vacancy. Two further starting structures for DFT had a new bond between two of the vacancy's anions. Those gave no clearly lower form. Also relaxed: the same site from a starting structure with bonded anions, 2.56 eV higher (its largest move is N's 0.86 Å, its shortest new contact is N–N at 1.63 Å and its highest filled level lies about 0.7 eV above the valence band)."]}, "run_times": {"this_property": ["The learned potential PET-OMat, relaxations of a supercell with a vacancy (95 atoms, 1 defect position): 84 s on 16 vCPUs (AMD EPYC).", "r²SCAN relaxation in a fixed cell, 6 runs (8 k-points): from 36 s (96 atoms, 4 steps) to 3.6 min (95 atoms, spin-polarised, 13 steps) on 16 vCPUs (AMD EPYC), summing to 10 min.", "r²SCAN single point, 13 runs (95 atoms, spin-polarised): from 41 s (8 k-points) to 2.1 min (18 k-points) on 16 vCPUs (AMD EPYC), summing to 14 min.", "r²SCAN single point, 2 runs (8 atoms): 5 s (96 k-points) and 11 s (216 k-points) on 4 vCPUs.", "Together these used 6.7 vCPU-hours.", "Its runs, timed or not, include those on the perfect crystal, but not any shared ones behind its element's energy."]}}